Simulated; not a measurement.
{"formula": "BiCrO4", "space_group": "Cmcm", "property": "magnetic ground state among collinear orders", "method": {"name": "r²SCAN+U (U = 1 eV on Cr)", "program": "dft", "known_error": "On oxides and halides with a U in our tests, it told rightly whether a magnet has a net moment or is an antiferromagnet in 158 of 184, missed measured ordered moments by 0.3 μB on average, and gave an order to 10 of 11 that really have none. Its competing phases and elements may have used any of our builds. Put on one zero, their energies agreed within 0.13 meV per atom in nine of ten, but about one magnetic run in fifty ended in another state."}, "notes": ["The moments are spins alone, and a site's is that within a sphere whose radius is about 0.4 of its atom's shortest bond.", "A label such as O2 counts that element's sites, in the structure's order.", "The values with spin–orbit coupling rest on a further run, with no atom moved and the spins started along c. All the others leave it out."], "caution": "Some of these results are doubtful; see the notes after them.", "structure": {"cell": {"a": 7.343, "b": 6.756, "c": 7.308}, "sites": [["Bi", "4c", 0, 0.1004, 0.25], ["Cr", "4c", 0, 0.6427, 0.25], ["O", "8f", 0, 0.1792, 0.5778], ["O", "8g", 0.1895, 0.5096, 0.25]], "relaxed_in": "r²SCAN+U (U = 1 eV on Cr)", "starting_structure": "a calculated one from the Open Quantum Materials Database"}, "values": {"magnetic_order": "antiferromagnetic", "kind_of_order_is_decided_in_this_method": true, "net_moment_μB_per_formula_unit": 0.0, "site_moments_μB": {"Cr": [0.77, -0.77], "O2": [0.05, -0.05]}, "with_spin_orbit": {"sizes_of_spin_moments_μB": {"Cr": 0.76}}, "without_it_on_the_same_k_points": {"sizes_of_spin_moments_μB": {"Cr": 0.77}}, "list_of_orders": [{"order": "the ground state's order (spins opposed in none of the Cr–Cr pairs at 4.13 Å and half at 4.99 Å)", "energy_meV_per_magnetic_atom": -5.7}, {"order": "spins opposed in all of the Cr–Cr pairs at 4.13 Å and none at 4.99 Å", "energy_meV_per_magnetic_atom": -4.3}, {"order": "spins opposed in half of the Cr–Cr pairs at 4.13 Å and half at 4.99 Å", "energy_meV_per_magnetic_atom": -2.4}, {"order": "spins opposed in all of the Cr–Cr pairs at 4.13 Å and all at 4.99 Å", "energy_meV_per_magnetic_atom": -2.2}, {"order": "parallel spins", "energy_meV_per_magnetic_atom": 0}]}, "ground_state": {"method": "r²SCAN+U", "program": "dft", "energy_above_hull_meV_per_atom": 63}, "notes_on_the_results": {"notes": ["By their coarse meshes of k-points, the list's energies can be several meV off.", "Spins are parallel out to 4.13 Å, and opposed in half of the Cr–Cr pairs at 4.99 Å and in half at 5.38 Å. The spins form (110) layers 1.4 to 3.6 Å apart, two up and two down.", "This is the lowest state found from 15 collinear starts. The list's distances and energies, per Cr, are from rougher runs with fewer k-points, on the structure relaxed from parallel spins. With the full k-points, and relaxed only where that promised a gain, this state lies 5.6 meV per Cr below parallel spins. Relaxing this order promised next to no gain, so its structure is the one to which the parallel start relaxed. The list leaves out further states, from −2.1 up. In the list, the state at 0 is a metal.", "The electrons with a U may settle in several states, and this is the lowest that a search found in this cell.", "In our tests on oxides of tetravalent or pentavalent Cr, so narrow a gap in r²SCAN with a U was typically a quarter of HSE06's. So it may be several times too narrow, though the only one that we could set against measurement was too wide."]}}